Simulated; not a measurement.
{"step": "CH3NH* → CH2NH* + H*", "face": "Al₃Ti(110)", "about": "Part of a network of reactions for the thermal atomic layer deposition of Al3Ti on itself. The slab was cut from the crystal at rev-vdW-DF2's lattice (a = 3.833, c = 8.610 Å), and is 8.1 Å thick, with its lowest 57% of atoms held and Al outermost. In rev-vdW-DF2 it had the lowest surface energy of 23 endings of 9 low-index faces that aren't polar, each in its smallest cell, at chemical potentials midway between those of the film's equilibria with its two neighbouring solids. In rev-vdW-DF2's tests of this slab with Cl, CO and an adatom, a finer k-mesh than the energies' moved an energy of adsorption by up to 0.03 eV (1.9%), a wider cell (where the site was the same) by 0.007 eV (0.5%), and more held layers by 0.07 eV (4.5%), where the percentages are of those energies' mean size.", "method": "Plane-wave PAW DFT in our DFT code. rev-vdW-DF2 made the structures and vibrations, from starts that learned potentials proposed, and r²SCAN+rVV10, optB88-vdW and RPBE are single points on those structures. optB88-vdW is close kin to rev-vdW-DF2, so their agreement shows little, and RPBE has no dispersion, so it binds large fragments too weakly. A star marks what is adsorbed. Each fragment is alone in its cell on a clean face, where a film that grows is crowded and rough. Energies are electronic, with no zero-point energy unless they say so. The slab is Al66Ti18, with its lowest 48 atoms held, in a cell of 1.40 nm² by 25 Å, with a dipole correction. Its k-mesh is 2×2 shifted for structures and 3×3 shifted for energies, which are extrapolated from a Gaussian smearing of 0.2 eV. Each energy had a search for lower electronic states. rev-vdW-DF2's also tested for a magnet, and the other methods have spin only where it found one. Wavenumbers are with the slab held still, so by the reduced mass the stretch of a bond to one of its atoms is too low, by up to about half where that atom is much the lighter. Reactants and products are each at their lowest found, and apart, from runs that aren't among those timed here. Atoms count as bonded within 1.22 times the sum of their covalent radii plus 0.1 Å, and hollows of different stacking aren't told apart.", "search": "The learned potential PET-MAD began 18 scans and 40 guesses with the bonds half made, and refined the lowest, which it also tried at 24 other places. Another learned potential climbed from 32 copies of the lowest tops. DFT tried 3 of the lowest paths, and a lower one may exist. Moves between sites and conformers are taken to be faster than the step. One calculator jumped between all these structures, which is the likely cause of any warning on its trajectory's energy.", "known_errors": ["Against 15 barriers of small molecules on Ru, Rh, Ir and NiAl, derived from measurements (three are those of functionals that match molecular beams, one of them RPBE), the mean absolute error was 0.41 eV (46% of the mean size) in rev-vdW-DF2, 0.50 (55%) in r²SCAN+rVV10, 0.35 (39%) in optB88-vdW and 0.16 (18%) in RPBE. On average rev-vdW-DF2 put the 7 from the gas 0.56 eV (77%) too low, the 5 splittings on the surface 0.29 eV (31%) too low and the 3 recombinations 0.28 eV (22%) too high. In rev-vdW-DF2, 29 differences between them of over 0.2 eV (0.87 on average) were 58% off, and 86% had the right sign. So rev-vdW-DF2 missed our pass mark (0.2 eV and 25%, with differences under 50% off and 85% right in sign). RPBE met it. Trends between faces are barely tested. No measured case had a halogen, a precursor or a large ligand, or was on Mo or a silicide.", "A random 162 steps were searched again on PET-MAD alone, about three times as hard and from another seed. In rev-vdW-DF2 its top was over 0.1 eV lower (about 14% of a typical barrier) in 24, and that much higher in 11. Only 10 of the lower ones were converged saddles that lead to the products, and those were at most 0.5 eV lower.", "As a test of the program alone, VASP made r²SCAN+rVV10 single points on the same structures for 1099 steps of smaller fragments without spin. Its barriers differed from our DFT code's by a mean 0.004 eV (0.6% of their mean size), and by at most 0.03."], "outcome": "The top is a saddle that was converged on DFT's forces, with a negative curvature along its mode. DFT relaxations from its two sides gave the structures before and after it. Those could stop at 0.05 eV/Å, so either may be a shelf and no true minimum.", "top_above_the_reactants_eV": {"rev-vdW-DF2": 1.43, "r²SCAN+rVV10": 1.55, "optB88-vdW": 1.5, "RPBE": 1.73, "range": "0.30 eV, 19% of their mean size (0.12 eV without RPBE)"}, "reaction_energy_eV": {"rev-vdW-DF2": 0.82, "r²SCAN+rVV10": 0.94, "optB88-vdW": 0.81, "RPBE": 1.16, "range": "0.35 eV, 38% of their mean size (0.13 eV without RPBE)", "signs": "agree"}, "rates": {"about": "By transition-state theory, at kT/h over the highest in free energy of the top and the two sides, with no tunnelling, diffusion or count of equivalent paths. Where two fragments meet, a constant is per site, and is to be multiplied by both coverages. The adsorbate's atoms vibrate harmonically on a rigid slab, with imaginary modes and those under 50 cm⁻¹ raised to that, which understates the entropy of what is loosely bound.", "°C": [200, 300, 400], "forward": {"rev-vdW-DF2_zero_point_change_to_the_top_eV": -0.19, "rev-vdW-DF2_prefactor_over_the_top_at_300_°C_per_s": "1.5e+12", "log10_rate_constant_per_s": {"rev-vdW-DF2": [-1.1, 1.3, 2.9], "r²SCAN+rVV10": [-2.3, 0.2, 2.1], "optB88-vdW": [-1.8, 0.7, 2.4], "RPBE": [-4.3, -1.4, 0.7], "range": [3.2, 2.7, 2.2], "range_without_RPBE": [1.2, 1.1, 0.8]}}, "backward": {"rev-vdW-DF2_zero_point_change_to_the_top_eV": -0.03, "rev-vdW-DF2_prefactor_over_the_top_at_300_°C_per_s": "9.8e+12", "log10_rate_constant_per_s": {"rev-vdW-DF2": [6.9, 8.0, 8.8], "r²SCAN+rVV10": [6.9, 8.0, 8.8], "optB88-vdW": [5.9, 7.2, 8.1], "RPBE": [7.2, 8.3, 9.0], "range": [1.3, 1.1, 0.9], "range_without_RPBE": [1.0, 0.8, 0.7]}}}, "in_rev-vdW-DF2": {"apart": {"CH3NH*": "N to 2 Al", "CH2NH*": "C to 1 Al; N to 1 Al and 1 Ti", "H*": "H to 2 Al and 1 Ti"}, "along_the_path": {"before": {"eV_against_the_top_on_the_structures_mesh": -1.4, "parting_C1–H3_Å": 1.1, "bonded": "N to 2 Al"}, "top": {"eV_against_the_top_on_the_structures_mesh": 0.0, "parting_C1–H3_Å": 1.61, "bonded": "C to 1 Ti; H to 1 Ti; N to 2 Al"}, "after": {"eV_against_the_top_on_the_structures_mesh": -0.39, "parting_C1–H3_Å": 2.31, "bonded": "C to 1 Al and 1 Ti; H to 2 Al and 1 Ti; N to 2 Al"}}, "at_the_top": {"bonds_to_the_slab_Å": {"C1–Ti(s)": [2.56], "H3–Ti(s)": [1.82], "N5–Al(s)": [1.95, 1.96]}, "own_bonds_Å": {"C1–H2": 1.1, "C1–H4": 1.1, "C1–N5": 1.49, "N5–H6": 1.03}, "bader_charge_e": -1.8, "bader_charges_e": {"C1": 0.02, "H2": -0.0, "H3": -0.58, "H4": -0.0, "N5": -1.59, "H6": 0.35}, "work_function_eV": {"clean": 4.3, "with_it": 3.97}, "d_band_centre_of_the_bonded_atoms_when_clean_eV": 1.23, "largest_move_of_a_slab_atom_Å": 0.29, "wavenumbers_cm-1": "987i 194 223 332 392 448 555 714 828 929 1043 1130 1205 1418 1572 2901 2959 3278", "structure_Å": "C1 0.00 0.00 1.32; H2 -0.95 0.45 1.65; H3 1.11 0.21 0.18; H4 0.80 0.36 1.99; N5 -0.06 -1.48 1.29; H6 -0.09 -1.93 2.22; Ti(s) -0.06 0.54 -1.18; Al(s) -1.52 -1.81 0.02; Al(s) 1.38 -1.93 0.06"}}, "run_times": ["a search for a fragment's poses with the learned potential PET-MAD (90 atoms): 229 s on 16 vCPUs (AMD EPYC).", "a search for a step's saddles with the learned potential PET-MAD (90 atoms): 982 s on 16 vCPUs (AMD EPYC).", "rev-vdW-DF2 search for a saddle and its ends in our DFT code, with the learned potential PET-MAD choosing the steps, 2 runs (90 atoms): 434 to 683 s each on 16 vCPUs (Intel Xeon).", "rev-vdW-DF2 relaxation of a slab in our DFT code (84 atoms): 22 s on 16 vCPUs (AMD EPYC).", "rev-vdW-DF2 single point on a slab in our DFT code, with a search for lower electronic states, 3 runs (84 to 90 atoms): 16 to 228 s each on 16 vCPUs (AMD EPYC).", "r²SCAN+rVV10 single point on a slab in our DFT code, with a search for lower electronic states, 2 runs (84 to 90 atoms): 87 to 120 s each on 16 vCPUs (AMD EPYC).", "optB88-vdW single point on a slab in our DFT code, with a search for lower electronic states, 2 runs (84 to 90 atoms): 23 to 36 s each on 16 vCPUs (AMD EPYC).", "RPBE single point on a slab in our DFT code, with a search for lower electronic states, 2 runs (84 to 90 atoms): 21 to 29 s each on 16 vCPUs (AMD EPYC).", "searches for saddles and their ends with a learned potential, and not DFT (90 atoms): 23 s on one shared H100.", "rev-vdW-DF2 force constants of an adsorbate by finite differences in our DFT code (90 atoms): 1,196 s on 16 vCPUs (Intel Xeon)."]}